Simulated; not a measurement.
{"film": "amorphous In–Zn oxide (In:Zn = 1:1)", "defect": "an oxygen vacancy", "method": "Plane-wave PAW DFT in VASP 6.6.1, with the potentials In_d, Ga_d_GW, Zn, O and H, at 450 eV, in a periodic amorphous cell of about 72 metal atoms, made self-consistent at the one k-point (¼, ¼, ¼). Each run begins with a rough one in PBEsol, which in a charged cell gives a BRMIX warning, as it starts from neutral atoms. Every run is a single point at a structure that r²SCAN relaxed in our DFT code, in a cell that a learned potential had quenched. A defect's structure is a minimum from a search about one site. It needn't be the lowest there, nor its charge the stable one. The cell has one defect for about 100 O, and a uniform background cancels any charge. Its O are matched to the perfect film's by the least movement, which also names any vacant site, and a distance from the defect is from the nearest of that site and its H. r²SCAN and LAK are meta-GGAs, and HSE06 is a screened hybrid. A shift is a core electron's binding energy, as XPS sees it, less its element's mean in the perfect cell. An initial-state shift has no hole, and is that of the depth of r²SCAN's 1s level, for the metals too. A shift with the hole comes from the cost in total energy of taking an electron from one atom's O 1s, In 3d, Ga 2p or Zn 2p shell and out of the cell, while the valence electrons relax, without spin, and the atoms and the other core electrons are held. That cost less the 1s level's depth is set against its mean over eight O, or two atoms of that metal, drawn at random from the perfect cell, and the difference is added to the initial-state shift. A defect's cell is aligned with the perfect one on the levels of the half of the atoms that lie furthest from the defect. The atoms described are any hydroxyl's O, the nearest metal to any H on metal and, where electrons are trapped, the nearby metal or pair of metals whose spheres gain most s electrons in r²SCAN. Beside an H, those must also match the metals that hold the electrons in our DFT code. If that leaves no O or no metal, the most changed one is added, which is that within 4 Å whose 1s level the defect moves most, up or down. In, Ga and Zn count as bonded to O within 2.65, 2.35 and 2.5 Å, and to H within 2.45, 2.2 and 2.25, and H to O within 1.3.", "film's_making": "The film is modelled by 7 cubic, periodic and stoichiometric cells of 162 atoms, with no surface and no hydrogen of their own. A learned potential cooled each from a melt, at 10 K/ps from 1,900 to 700 K, at no pressure. 5 more of this film's cells were dropped for beginning to crystallise. r²SCAN relaxed the cells to zero pressure, though a cube keeps a shear stress of about 1 GPa, and aged them: it put a vacancy (neutral, and +2) or a proton at each O, or a hydride beside each metal atom, relaxed, undid that and relaxed again, and kept any form that was over 0.04 eV lower with no O–O or metal–metal bond. A wider search can still find lower ones. A sputtered or ALD film isn't made so, and its structure may differ.", "known_errors": "An initial-state shift can have the wrong sign beside a defect: in our first 450 or so defects, r²SCAN's hole added 0.4 to 1.0 eV at a hydroxyl, and took 0.3 to 1.0 eV from a metal with trapped electrons, 0.2 ± 0.1 from a hydride's metal and 0.1 ± 0.2 from an O beside a vacancy. Beside a charged defect that was alone, with no free carriers, the shifts would be roughly 0.2 eV higher for each positive charge and lower for each negative one, which can be 100% of them, and that isn't added. The few drawn atoms leave the zero of the shifts with a hole unsure by about 0.04 eV, or 8% of a shift of 0.5 eV. In five defects' cells, a cutoff of 600 eV or four k-points moved r²SCAN's shifts by at most 0.01 eV, or 2% of their mean size. Between gases, such shifts were within about 5% of those of PySCF with all electrons, though each metal had only two or three gases. No larger cell was tried, and no second code has repeated a film.", "lab_check": "Against hydroxyls' measured O 1s shifts in eight crystalline hydroxides and oxyhydroxides, r²SCAN's were 14% (0.16 eV) off on average, mostly too small, which passes our bar of 25%. LAK's and HSE06's were 12% off. In amorphous InGaZnO₄, ZnGa₂O₄ and ZnAl₂O₄, seven separations of O 1s from a metal's line, less the same in that metal's own oxide, were 92% (0.23 eV) off in r²SCAN, which misses that bar, though the sources themselves scatter by 0.1 to 0.3 eV. The shifts of metal–metal bonds in GaSe and InSe had the right sign and were 33% too small, but are too few for a test. No shift at a vacancy or a hydride was checked.", "series": "XPS shifts: oxygen vacancies in amorphous In–Zn oxide (In:Zn = 1:1)", "cell": {"name": "cell 4, site 161", "atoms_with_no_defect": "In36 Zn36 O90", "side_Å": 12.76, "film's_density_g/cm³": 6.32}, "charge": "+2", "metals_about_the_vacant_site_in_the_perfect_film": "In3Zn", "atoms_within_4_Å_of_the_defect_or_described_below,_by_their_numbers_in_this_cell,_xyz_in_Å": "the vacant site: 0.00 0.00 0.00; O 72: -1.34 1.03 -1.22; O 122: 0.78 1.41 1.34; In 10: -1.21 1.57 0.78; Zn 64: -1.40 -0.70 -1.93; In 26: 2.08 -0.02 -1.50; In 3: 1.63 -0.32 2.00; O 147: 0.49 -0.92 -2.56; O 115: -1.72 0.21 2.29; O 88: 2.87 -0.25 0.33; O 146: 1.03 -2.29 2.11; O 80: 1.82 2.16 -1.67; O 102: -0.31 3.46 -0.21; In 30: -0.30 2.73 -2.18; In 31: 1.74 3.04 0.43; O 158: -2.46 -2.25 -1.76; O 99: -0.41 -3.71 -0.75; In 14: -0.33 -3.63 1.22; O 119: 2.57 -2.65 -1.28", "about_this_form": ["A wider search in r²SCAN has since found a lower form at this site and charge.", "The film doesn't go back once this defect is undone, so its changes include a lasting rearrangement."], "atoms": [{"line": "O 1s of atom 99", "is": "the most changed O within 4 Å", "neighbours_(and_how_many_O_each_metal_has)": "In at 1.97 Å (5 O), In at 2.08 Å (6 O), In at 2.12 Å (6 O)", "from_the_defect_Å": 3.8, "in_the_perfect_film": "In at 2.01 Å (5 O), In at 2.12 Å (5 O), In at 2.12 Å (6 O)", "moved_from_there_Å": 0.51, "initial-state_shift_in_r²SCAN_eV": -0.41, "of_which_the_change_from_the_perfect_film_eV": -0.55, "shift_with_the_hole_eV": {"r²SCAN": -0.28, "LAK": -0.29, "HSE06": -0.26}}, {"line": "In 3d of atom 31", "is": "the most changed metal within 4 Å", "neighbours": "O at 2.10, 2.18, 2.18, 2.19, 2.27 and 2.42 Å; nearest metal In at 3.23 Å", "from_the_defect_Å": 3.53, "in_the_perfect_film": "O at 2.11, 2.16, 2.19, 2.20 and 2.24 Å; nearest metal In at 3.16 Å", "moved_from_there_Å": 0.32, "initial-state_shift_in_r²SCAN_eV": -0.29, "of_which_the_change_from_the_perfect_film_eV": -0.53, "shift_with_the_hole_eV": {"r²SCAN": -0.28, "LAK": -0.26, "HSE06": -0.34}}], "other_atoms_within_4_Å": {"columns": "the atom (and its neighbours), its distance from the defect in Å, its initial-state shift in r²SCAN, and the change in that from the perfect film, in eV", "rows": ["O 72 (In2Zn, was In3Zn) 2.09 -0.38 -0.08", "O 122 (In3) 2.10 -0.55 -0.30", "In 10 (5 O) 2.13 -0.60 -0.46", "Zn 64 (4 O) 2.49 0.18 0.16", "In 26 (4 O, was 6 O) 2.56 0.08 0.13", "In 3 (5 O, was 6 O) 2.60 -0.27 -0.23", "O 147 (In2Zn2) 2.76 0.30 0.14", "O 115 (InZn2) 2.87 -0.63 -0.12", "O 88 (In2Zn) 2.89 -0.62 -0.14", "O 146 (In3Zn) 3.28 0.12 -0.01", "O 80 (In4) 3.28 0.08 -0.24", "O 102 (In4) 3.48 -0.57 -0.54", "In 30 (6 O) 3.50 -0.53 -0.43", "O 158 (InZn3) 3.77 -0.37 -0.44", "In 14 (5 O) 3.84 -0.06 -0.18", "O 119 (In2Zn, was In3Zn) 3.91 -0.69 -0.46"]}, "initial-state_shifts_in_r²SCAN_of_the_cell's_89_O": {"mean_change_from_the_perfect_film_of_the_11_within_4_Å_eV": -0.25, "greatest_eV": {"here": 0.66, "at_the_same_sites_in_the_perfect_film": 0.66}, "number_over_+0.8_eV": {"here": 0, "at_the_same_sites_in_the_perfect_film": 0}}, "rough_addition_to_the_shifts_beside_the_defect_if_it_were_alone,_with_no_background_or_free_carriers,_as_a_point_charge_in_the_film's_calculated_static_permittivity_eV": 0.36, "mean_seconds_for_one_hole_on_16_vCPUs,_with_the_last_two_starting_from_r²SCAN's_orbitals": {"the start in PBEsol": 180, "r²SCAN": 474, "LAK": 415, "HSE06": 1934}, "run_times": ["r²SCAN ground state, with core levels and field gradients, in VASP, 2 runs (161 to 162 atoms): 439 to 543 s each on 16 vCPUs (Intel Xeon).", "single points with a core hole in r²SCAN, then LAK, then HSE06, in VASP, 2 runs (161 atoms): 2,883 to 3,125 s each on 16 vCPUs (AMD EPYC).", "LAK ground state, with core levels and field gradients, in VASP (161 atoms): 662 s on 16 vCPUs (Intel Xeon).", "HSE06 ground state, with core levels and field gradients, in VASP (161 atoms): 3,111 s on 16 vCPUs (AMD EPYC)."]}